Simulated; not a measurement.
{"formula": "Yb2Zr4O11", "space_group": "Cm", "property": "orbital make-up of the electronic states", "method": {"name": "r²SCAN, with Löwdin's projections of the states", "program": "our DFT code", "known_error": "In our tests on 61 crystals, our DFT code and VASP agreed within 0.05 eV on a centre and 1 point on a share nine times in ten, but another choice of orbitals often changes a share by 10 to 60% of itself, and typically moves a centre by 0.1 eV, or by 0.3 for an early metal's d and 0.7 for a metal's p."}, "notes": ["Our DFT code projects the states on free atoms' orbitals, made orthogonal by Löwdin's method, and our own script averages over energy, so counts and shares are approximate.", "A shell's centre is the mean energy of the middle 80% of its filled states, over all its element's atoms, and its marks are the means around their 10% and 90% points. Its count includes its share of the bonds, so a formally empty shell has one too.", "What a shell has below the lowest energy that is counted, as in the 2s bands of N, O and F, is left out, so its count can be short.", "Energies are from the valence-band top, and states are counted down to −12 eV. A shell may have gaps between its marks, so its centre is a mean and needn't be a level. Weight in a distant band can pull a mark far out, and the centre too.", "The shares of the highest filled and the lowest empty state are means over any states that are degenerate with them. Those within 0.3 eV can differ, since a flatter band nearby can outweigh that state.", "The rest of the states lies in shells that aren't named, such as most elements' outer s, or in no orbital, as between the atoms. Most metals' empty p shells aren't projected on, so their neighbours' counts and shares take in part of that weight.", "The d shell of Yb is wide enough to take in part of the neighbours' states, so its weight in the filled states can be too high.", "These states are calculated without spin–orbit coupling, which would split Yb 4f.", "The remaining notes are on the crystal's structure and ground state.", "r²SCAN binds trivalent Yb too weakly, by about 0.6 eV for each Yb atom beyond its usual error, and divalent YbCl₂ by 0.4, in our tests against measurement. It also puts Yb's filled 4f levels too high, which narrows the gap of a compound of divalent Yb or closes it.", "Beside the open 4f shell of trivalent Ce, Eu or Yb, the gap in r²SCAN usually opens at the 4f levels, and was 4 to 8 times too narrow in our tests on five oxides.", "With spin–orbit coupling a gap in r²SCAN is usually too narrow, so it needn't be nearer the real one than the gap without.", "r²SCAN can choose the wrong magnetic order, or give one to a crystal that really has none."], "caution": "The crystal's structure or ground state is in some doubt; see the notes after the results.", "structure": {"cell": {"a": 6.331, "b": 10.894, "c": 6.29, "beta": 109.34}, "sites": [["Yb", "4b", 0, 0.163, 0], ["Zr", "2a", 0.0355, 0, 0.5031], ["Zr", "2a", 0.5006, 0, 0.9696], ["Zr", "4b", 0.4874, 0.1871, 0.4994], ["O", "2a", 0.1377, 0, 0.8552], ["O", "2a", 0.4079, 0, 0.6046], ["O", "2a", 0.8455, 0, 0.1423], ["O", "4b", 0.1193, 0.3198, 0.8568], ["O", "4b", 0.1341, 0.1635, 0.3832], ["O", "4b", 0.3393, 0.3547, 0.5729], ["O", "4b", 0.4196, 0.1412, 0.16]], "relaxed_in": "r²SCAN", "starting_structure": "a guess, made by putting other elements into another crystal's structure, and relaxing or resizing it with learned potentials"}, "values": {"filled_shells": {"Yb 5d": {"electrons_per_atom": 1.1, "centre_eV": -3.17, "lower_mark_eV": -4.5, "upper_mark_eV": -1.3}, "Yb 4f": {"electrons_per_atom": 13.1, "centre_eV": -1.17, "lower_mark_eV": -2.2, "upper_mark_eV": -0.2}, "Zr 4d": {"electrons_per_atom": 1.7, "centre_eV": -3.56, "lower_mark_eV": -4.8, "upper_mark_eV": -1.5}, "O 2p": {"electrons_per_atom": 4.9, "centre_eV": -2.49, "lower_mark_eV": -4.4, "upper_mark_eV": -0.8}}, "shares_within_0.3_eV_of_the_valence_band_top_percent": {"Yb 4f": 80, "O 2p": 18, "Zr 4d": 1, "the rest": 1}, "shares_within_0.3_eV_of_the_conduction_band_bottom_percent": {"Yb 4f": 87, "O 2p": 11, "Zr 4d": 1, "the rest": 1}, "shares_of_the_highest_filled_state_percent": {"Yb 4f": 58, "O 2p": 40, "the rest": 1}, "shares_of_the_lowest_empty_state_percent": {"Yb 4f": 90, "O 2p": 8, "Zr 4d": 1, "the rest": 1}}, "ground_state": {"method": "r²SCAN", "program": "our DFT code", "energy_above_hull_meV_per_atom": 0, "magnetic_order": "antiferromagnetic", "kind_of_order_is_decided_in_this_method": false}, "notes_on_the_results": {"notes": ["The remaining notes are on the crystal's structure and ground state.", "The magnetic order is undecided, since the lowest states are too close to rank with confidence.", "The gap depends on the order: in r²SCAN and on the same k-points, another state, with a net moment of 2.0 μB per formula unit, has a gap that is 0.15 eV narrower.", "The ground state's band edges weren't searched for again with spin–orbit coupling, so its gap with that may be too wide."]}, "run_times": {"this_property": ["Our DFT code, r²SCAN single point with density of states (34 atoms, 75 k-points, 500-point k-mesh for the density of states, spin-polarised): 8.4 min on 16 vCPUs (Intel Xeon)."]}}